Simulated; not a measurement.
{"reaction": "[CoCl(H₂O)₅]⁺ + Cl⁻ ⇌ [CoCl₂(H₂O)₄] + H₂O", "what": "Binding of Cl⁻, to give Co(II) with 2 × chloride, at a net charge of 0", "ligand": {"name": "chloride", "as_a_neutral_molecule": "HCl", "SMILES_without_its_movable_protons,_and_with_its_donors_numbered": "[Cl-:1]"}, "about": "An equilibrium in water at 25 °C and infinite dilution, of the sort that decides what wet etches, cleans and polishes dissolve and keep in solution. A complex here has one central atom, and is given in its lowest form found, with whatever number of bound waters that has. Ions and ligands are crossed to fill series, so many of these species would really precipitate, polymerise or react further, or form too slowly to be seen, and none of that is considered.", "series": ["Binding of Cl⁻, to give M(II) with 2 × chloride, at a net charge of 0", "Binding of L, with a charge of −1, to give Co(II) with 2 × L, at a net charge of 0", "Binding of Cl⁻, to give Co(II) with n × chloride, at a net charge of +2 − n"], "method": {"solvent": "There are two models of the water, both inside a continuum. The fuller one gives each solute 12 explicit outer waters, beyond any that are bound to its centre. The other has no outer waters. The continuum has no hydrogen bonds, and hydrates small or highly charged ions too weakly, so without outer waters a reaction that neutralises charge is often too favourable by many powers of ten.", "structures": "The learned potential OrbMol-v2, with a cheap continuum and corrections from DFT, searched the number of bound waters, the donors, the protons' places, the shape and the conformation. The lowest forms were then relaxed in B3LYP-D4 by PySCF, in C-PCM water with SMD's radii, with def2-SVP on H to F, def2-TZVP on heavier atoms (less the main groups' f functions), and diffuse functions on N, chalcogens and halogens. They were ranked by their free energy in ωB97M-V, the main method, less 8 kJ/mol for each bound water, which is our estimate of its gain from outer waters. The lowest was given outer waters, as were any close second and any likely form with one or two more bound waters, which may last only among outer ones. The lowest of those was then taken, by that method and the potential's vibrations, or by DFT's own where those were in doubt. It's used in every method. The model with no outer waters uses the form from which that cluster was begun, which needn't be its own lowest. Except under its clusters, a species is described below as it is with no outer waters.", "outer_waters": "The learned potential searched about 250 arrangements of the outer waters on that form, and B3LYP-D4 relaxed the whole of the likeliest cluster in which the solute keeps its protons and ligands. Its vibrations are from one-sided differences of DFT's forces, less the potential's estimate of their anharmonic error. A solute X has the chemical potential of X(H₂O)₁₂, less that of (H₂O)₁₂ at a twelfth of the liquid's concentration. One minimum so stands for the liquid's many arrangements. Bound waters may come off as it relaxes, which leaves more than 12 outer ones, and those further ones are subtracted at water's own chemical potential. The solute's conformation isn't searched again among the waters, so it may keep an inner hydrogen bond that they would really open. A free ligand, or an ion with only water's ligands, usually has the mean of two or three independent searches. Any CCSD(T) value with outer waters is ωB97M-V's, plus what CCSD(T) changes in the reaction without them, in which each proton is for this counted as H₃O⁺ less H₂O. There is none if a species has another form among the waters.", "free_energies": "All methods share the terms for nuclear motion: a rigid rotor with B3LYP-D4's unscaled harmonic vibrations, from differences of its forces, with Grimme's free-rotor entropy for modes under about 100 cm⁻¹. Small imaginary wavenumbers, which waters' nearly free turns often give, count as real. The terms include the spin's multiplicity and the symmetry number, which for a complex and its clusters is that of its donors on the nearest ideal polyhedron, halved if it's chiral and its ligand isn't. A linear complex has the whole molecule's, if that is larger. Other forms, conformers and orbital degeneracy aren't counted. Solutes are at 1 mol/L, and water is the pure liquid.", "energies": "Final energies are single points by PySCF, in the def2-TZVPD basis with density fitting, in SMD's continuum of water at 25 °C, with SMD18's radii for Br and I and at least 2 Å for each metal. Elements past Kr have def2's scalar-relativistic core potentials, and there is no other relativity, no spin–orbit coupling and no counterpoise correction. The second continuum is C-PCM, with 1.2 times the van der Waals radii (1.32 Å for H, and at least 2.4 Å for metals) and no surface tensions. The values in a vacuum are on the same structures. There most ions with two or more negative charges don't bind their last electrons, which only the basis holds in. Open shells are unrestricted. Several fillings of the centre's open shell were tried where its levels lie close.", "water": "With outer waters, a water molecule's chemical potential is the step from (H₂O)₁₂ to (H₂O)₁₃, by the means of about 16 searches of each. Without them, it's that of one molecule in the continuum, at 55.34 mol/L.", "properties": "Charges, spins and Wiberg's bond orders are of ωB97M-V's orbitals in SMD, in intrinsic atomic orbitals that are built on the free atoms' Hartree–Fock orbitals. The frontier levels are that calculation's too, where the lowest empty one is often a diffuse state, and the dipole is about the centre of mass.", "tests": "Of 464 species that were searched again with twice the starts, 13 came out over 14 kJ/mol lower with outer waters, which is 2.5 powers of ten in a constant, and 13 as much higher. The largest fall was 25 kJ/mol. Of 925 searches of outer waters on ions that had several, 1 ended over 25 kJ/mol above their middle one, or the lower of two. Such a stray is left out, but wouldn't be noticed in a complex with a ligand, which nearly always has only one. In 189 reactions with no outer waters, ωB97M-V/def2-QZVPPD was 2.9 kJ/mol from the main method on average (4.2% of their free energies' mean size). In 189 reactions with no outer waters, ωB97M-V by Psi4 was 0.9 kJ/mol from the main method on average (1.3% of their free energies' mean size).", "runs": "The runs below include those on rival forms, whose warnings needn't apply to the forms that are used."}, "results": [{"model": "with 12 outer waters", "equation": "[CoCl(H₂O)₅]⁺ + Cl⁻ ⇌ [CoCl₂(H₂O)₄] + H₂O", "known_error": "Against 553 binding constants that were measured, or follow from measured constants, ωB97M-V's values with 12 outer waters were 2.5 powers of ten off on average (50% of their mean size), with a mean error of +1.8. The other methods' average misses were: PBE0-D3(BJ) 3.3, r²SCAN-D4 2.9, CCSD(T) 2.5 (on 131). Between like-charged cases that differ only in the ion or the ligand, the 2741 changes were off by 67% of their measured mean size, and 92% of the 1754 of a power of ten or more had the right sign. Within one oxidation state, the 2708 changes were off by 67% of their measured mean size, and 92% of the 1736 of a power of ten or more had the right sign. The check of ωB97M-V, whose marks were 2 powers of ten, 50% and 85%, was missed. For the 270 with a ligand that we class, like this one, as binding by one donor, the mean error was +0.3, with a standard deviation of 1.9. For the 47 with this case's charges, the mean error was +0.0, with a standard deviation of 2.1. For the 52 with this ion, the mean error was +2.8, with a standard deviation of 2.4. For the 39 with this ligand, the mean error was −1.0, with a standard deviation of 2.0.", "scatter": "Independent searches of one solute's outer waters scatter by about 6 kJ/mol, which here is a standard deviation of about 1.5 in the value.", "log₁₀ K of binding": {"ωB97M-V": -1.4, "PBE0-D3(BJ)": -1.4, "r²SCAN-D4": -1.8}, "agreement": "The 3 methods agree in sign, and span 0.4, or 29% of ωB97M-V's value. They share the structures and the model of the water, whose errors aren't in that spread."}, {"model": "with no outer waters", "equation": "[CoCl(H₂O)₅]⁺ + Cl⁻ ⇌ [CoCl₂(H₂O)₄] + H₂O", "known_error": "Against 553 binding constants that were measured, or follow from measured constants, ωB97M-V's values with no outer waters were 9.3 powers of ten off on average (185% of their mean size), with a mean error of +9.3. The other methods' average misses were: PBE0-D3(BJ) 10.0, r²SCAN-D4 10.1, LC-ωPBE-D3(BJ) 10.4, CCSD(T) 9.1 (on 188). Between like-charged cases that differ only in the ion or the ligand, the 2741 changes were off by 121% of their measured mean size, and 93% of the 1754 of a power of ten or more had the right sign. Within one oxidation state, the 2708 changes were off by 120% of their measured mean size, and 93% of the 1736 of a power of ten or more had the right sign. The check of ωB97M-V, whose marks were 2 powers of ten, 50% and 85%, was missed. For the 270 with a ligand that we class, like this one, as binding by one donor, the mean error was +6.9, with a standard deviation of 5.1. For the 47 with this case's charges, the mean error was +7.4, with a standard deviation of 4.2. For the 52 with this ion, the mean error was +7.8, with a standard deviation of 5.1. For the 39 with this ligand, the mean error was +8.3, with a standard deviation of 4.2.", "log₁₀ K of binding": {"ωB97M-V": 6.4, "PBE0-D3(BJ)": 6.8, "r²SCAN-D4": 7.0, "LC-ωPBE-D3(BJ)": 6.9}, "agreement": "The 4 methods agree in sign, and span 0.6, or 9% of ωB97M-V's value. They share the structures and the model of the water, whose errors aren't in that spread.", "in_another_continuum": {"ωB97M-V in C-PCM": 5.4}}], "free_energy's_parts_kJ_per_mol": {"ωB97M-V energy in a vacuum": -506.7, "ωB97M-V SMD solvation": 475.9, "B3LYP-D4 nuclear motion, with spin and symmetry": -5.8, "total with no outer waters": -36.6, "ωB97M-V change to the model with outer waters": 44.8, "total with 12 outer waters": 8.2}, "species": [{"species": "[CoCl(H₂O)₅]⁺", "spin": "quartet", "spins_tried": ["quartet"], "ωB97M-V_⟨S²⟩": 3.755, "coordination_number": 6, "shape": "octahedral", "opposite_each_other": ["Cl and H₂O", "H₂O and H₂O", "H₂O and H₂O"], "bonds_to_the_centre": [{"donor": "Cl", "B3LYP-D4_lengths_Å": [2.375], "ωB97M-V_bond_orders": [0.29]}, {"donor": "H₂O", "B3LYP-D4_lengths_Å": [2.139, 2.143, 2.144, 2.151, 2.157], "ωB97M-V_bond_orders": [0.15, 0.15, 0.14, 0.15, 0.14]}], "ωB97M-V_charges_e": {"Co": 1.39, "Cl": -0.8, "H₂O, on average": 0.08}, "ωB97M-V_spin_on_the_centre": 2.79, "most_positive_proton": {"on": "O", "ωB97M-V_charge_e": 0.434, "B3LYP-D4_bond_length_Å": 0.971}, "ωB97M-V_levels_eV": {"highest filled": -9.648, "lowest empty": 0.433}, "ωB97M-V_dipole_D": 12.44, "ωB97M-V_SMD_solvation_energy_kJ_per_mol": -370.1, "B3LYP-D4_zero_point_energy_kJ_per_mol": 323.8, "symmetry_number": 4, "searched": {"relaxations by the learned potential": 396, "constitutions ranked by DFT": 15, "forms that DFT began to relax": 12}, "other_forms": [{"form": "[CoCl(H₂O)₄]⁺", "spin": "quartet", "shape": "trigonal bipyramidal", "donors": {"Cl": 1, "H₂O": 4}, "free_energy_above_it_with_no_outer_waters_kJ_per_mol": {"ωB97M-V": 13.5, "PBE0-D3(BJ)": 8.6, "r²SCAN-D4": 13.1, "LC-ωPBE-D3(BJ)": 7.3}}], "its_clusters_with_outer_waters": [{"hydrogen_bonds_given_to_the_outer_waters": 10, "hydrogen_bonds_taken_from_them": 7, "ωB97M-V_charge_on_them_e": 0.33, "B3LYP-D4_bonds_to_the_centre_Å": {"Cl": [2.493], "H₂O": [2.118, 2.123, 2.145, 2.152, 2.185]}, "ωB97M-V_chemical_potential_less_that_with_no_outer_waters_kJ_per_mol": -21.5}]}, {"species": "Cl⁻", "spin": "singlet", "ωB97M-V_most_negative_donor's_charge_e": -1.0, "ωB97M-V_levels_eV": {"highest filled": -8.9, "lowest empty": 2.17}, "ωB97M-V_dipole_D": 0.0, "ωB97M-V_SMD_solvation_energy_kJ_per_mol": -269.7, "B3LYP-D4_zero_point_energy_kJ_per_mol": 0.0, "symmetry_number": 1, "its_clusters_with_outer_waters": [{"hydrogen_bonds_given_to_the_outer_waters": 0, "hydrogen_bonds_taken_from_them": 4, "ωB97M-V_charge_on_them_e": -0.25, "ωB97M-V_chemical_potential_less_that_with_no_outer_waters_kJ_per_mol": -32.2}, {"hydrogen_bonds_given_to_the_outer_waters": 0, "hydrogen_bonds_taken_from_them": 4, "ωB97M-V_charge_on_them_e": -0.27, "ωB97M-V_chemical_potential_less_that_with_no_outer_waters_kJ_per_mol": -30.5}, {"hydrogen_bonds_given_to_the_outer_waters": 0, "hydrogen_bonds_taken_from_them": 4, "ωB97M-V_charge_on_them_e": -0.26, "ωB97M-V_chemical_potential_less_that_with_no_outer_waters_kJ_per_mol": -31.9}]}, {"species": "[CoCl₂(H₂O)₄]", "spin": "quartet", "spins_tried": ["quartet"], "ωB97M-V_⟨S²⟩": 3.755, "coordination_number": 6, "shape": "octahedral", "opposite_each_other": ["Cl and Cl", "H₂O and H₂O", "H₂O and H₂O"], "bonds_to_the_centre": [{"donor": "Cl", "B3LYP-D4_lengths_Å": [2.391, 2.437], "ωB97M-V_bond_orders": [0.27, 0.23]}, {"donor": "H₂O", "B3LYP-D4_lengths_Å": [2.158, 2.158, 2.173, 2.173], "ωB97M-V_bond_orders": [0.15, 0.14, 0.14, 0.14]}], "ωB97M-V_charges_e": {"Co": 1.35, "Cl, on average": -0.82, "H₂O, on average": 0.07}, "ωB97M-V_spin_on_the_centre": 2.78, "most_positive_proton": {"on": "O", "ωB97M-V_charge_e": 0.429, "B3LYP-D4_bond_length_Å": 0.971}, "ωB97M-V_levels_eV": {"highest filled": -9.307, "lowest empty": 0.52}, "ωB97M-V_dipole_D": 5.73, "ωB97M-V_SMD_solvation_energy_kJ_per_mol": -133.1, "B3LYP-D4_zero_point_energy_kJ_per_mol": 259.9, "symmetry_number": 8, "searched": {"relaxations by the learned potential": 396, "constitutions ranked by DFT": 18, "forms that DFT began to relax": 13}, "other_forms": [{"form": "[CoCl₂(H₂O)₃]", "spin": "quartet", "shape": "trigonal bipyramidal", "donors": {"Cl": 2, "H₂O": 3}, "free_energy_above_it_with_no_outer_waters_kJ_per_mol": {"ωB97M-V": -1.1, "PBE0-D3(BJ)": -7.5, "r²SCAN-D4": -4.3, "LC-ωPBE-D3(BJ)": -8.5}}, {"form": "[CoCl₂(H₂O)₂]", "spin": "quartet", "shape": "tetrahedral", "donors": {"Cl": 2, "H₂O": 2}, "free_energy_above_it_with_no_outer_waters_kJ_per_mol": {"ωB97M-V": 2.2, "PBE0-D3(BJ)": -9.2, "r²SCAN-D4": -1.1, "LC-ωPBE-D3(BJ)": -11.8}}], "B3LYP-D4_harmonic_wavenumbers_cm⁻¹": "9i 57 69 83 94 106 125 132 138 148 166 177 184 190 221 255 286 295 297 397 424 429 443 534 539 543 581 1567 1568 1570 1572 3737 3738 3745 3747 3817 3817 3826 3827", "B3LYP-D4_atoms_Å": "Co 0.000 0.000 0.000; Cl 0.436 -1.505 1.807; Cl -0.441 1.490 -1.877; O -1.336 1.230 1.167; O -1.711 -1.209 -0.576; O 1.351 -1.137 -1.266; O 1.646 1.298 0.512; H -1.549 -2.166 -0.545; H 1.761 1.955 -0.195; H -1.758 1.881 0.581; H 1.226 -0.922 -2.205; H -2.067 0.742 1.579; H -1.998 -1.022 -1.485; H 2.501 0.844 0.585; H 1.248 -2.100 -1.203", "forms_compared_with_outer_waters": {"about": "Each is from its own search, and as DFT left it. Their free energies are by ωB97M-V and the learned potential's vibrations, and are unsure by about 10 kJ/mol. ", "forms": [{"form": "[CoCl₂(H₂O)₄]", "spin": "quartet", "shape": "octahedral", "donors": {"Cl": 2, "H₂O": 4}, "free_energy_kJ_per_mol": 0}, {"form": "[CoCl₂(H₂O)₃]", "spin": "quartet", "shape": "trigonal bipyramidal", "donors": {"Cl": 2, "H₂O": 3}, "free_energy_kJ_per_mol": 15}]}, "its_clusters_with_outer_waters": [{"hydrogen_bonds_given_to_the_outer_waters": 8, "hydrogen_bonds_taken_from_them": 8, "ωB97M-V_charge_on_them_e": 0.18, "B3LYP-D4_bonds_to_the_centre_Å": {"Cl": [2.534, 2.592], "H₂O": [2.093, 2.096, 2.121, 2.164]}, "ωB97M-V_chemical_potential_less_that_with_no_outer_waters_kJ_per_mol": -17.3}], "the_first_cluster's_B3LYP-D4_atoms_Å": "Co 0.000 0.000 0.000; Cl 0.058 -1.517 2.029; Cl -0.049 1.631 -2.015; O -1.400 1.238 0.949; O -1.529 -1.152 -0.844; O 1.453 -1.181 -0.996; O 1.668 1.119 0.806; H -1.254 -2.056 -1.142; H 2.218 1.520 0.089; H -1.374 2.186 0.672; H 1.262 -1.252 -1.962; H -1.318 1.243 1.939; H -2.034 -0.744 -1.588; H 2.279 0.533 1.312; H 1.497 -2.104 -0.656; O 1.130 3.646 1.835; H 1.291 2.712 1.565; H 1.874 4.142 1.416; O 3.078 -0.819 2.184; H 2.179 -1.167 2.383; H 3.461 -0.585 3.044; O -2.821 0.266 -2.807; H -2.072 0.895 -2.819; H -2.812 -0.143 -3.687; O -1.052 3.851 0.162; H -0.261 3.911 0.753; H -0.694 3.546 -0.691; O 0.538 3.127 4.443; H 1.338 2.873 4.926; H 0.853 3.410 3.549; O -1.089 1.048 3.639; H -0.563 0.234 3.533; H -0.462 1.735 3.973; O 4.054 -3.149 0.975; H 3.823 -2.288 1.396; H 4.622 -2.916 0.224; O 0.732 -1.014 -3.636; H 1.457 -0.926 -4.274; H 0.452 -0.096 -3.447; O 3.129 4.776 0.294; H 4.018 4.808 0.679; H 3.141 4.001 -0.311; O 2.894 2.450 -1.243; H 3.613 2.052 -1.758; H 2.086 2.340 -1.787; O 1.467 -3.694 0.196; H 0.997 -3.276 0.946; H 2.424 -3.625 0.435; O -0.729 -3.666 -1.593; H -0.447 -3.646 -2.521; H 0.099 -3.798 -1.085"}], "run_times": ["a search by a learned potential (OrbMol-v2, with a cheap continuum), with single points by B3LYP-D4 in C-PCM water in PySCF, 5 runs (3 to 20 atoms): 18 to 258 s each on 8 vCPUs (AMD EPYC).", "relaxation of the likeliest forms by B3LYP-D4 in C-PCM water, in PySCF, 5 runs (12 to 20 atoms): 102 to 960 s each on 8 vCPUs (AMD EPYC).", "a search by a learned potential (OrbMol-v2, with a cheap continuum), with single points and forces by B3LYP-D4 in C-PCM water in PySCF, 2 runs (15 to 20 atoms): 218 to 255 s each on 8 vCPUs (AMD EPYC).", "relaxation of the likeliest forms by B3LYP-D4 in C-PCM water, in PySCF (3 atoms): 17 s on 4 vCPUs (AMD EPYC).", "vibrations by B3LYP-D4 in C-PCM water, in PySCF, 2 runs (3 to 9 atoms): 5 to 211 s each on 4 vCPUs (AMD EPYC).", "def2-TZVPD single points in PySCF, in four functionals in SMD water, and in ωB97M-V also in C-PCM and a vacuum, 10 runs (1 to 17 atoms): 9 to 517 s each on 4 vCPUs (AMD EPYC, Intel Xeon).", "vibrations by B3LYP-D4 in C-PCM water, in PySCF, 4 runs (12 to 17 atoms): 187 to 339 s each on 16 vCPUs (AMD EPYC, Intel Xeon).", "a search of outer waters by a learned potential (OrbMol-v2, with a cheap continuum), 6 runs (37 to 53 atoms): 419 to 675 s each on 32 vCPUs (AMD EPYC, Intel Xeon).", "relaxation with outer waters by B3LYP-D4 in C-PCM water, in PySCF, 6 runs (37 to 53 atoms): 310 to 1,723 s each on 16 vCPUs (AMD EPYC, Intel Xeon).", "vibrations with outer waters by B3LYP-D4 in C-PCM water, in PySCF, 9 runs (37 to 53 atoms): 642 to 1,801 s each on 32 vCPUs (AMD EPYC, Intel Xeon).", "def2-TZVPD single points in PySCF, in three functionals in SMD water, 3 runs (48 to 53 atoms): 1,057 to 1,572 s each on 16 vCPUs (AMD EPYC).", "single point by B3LYP-D4 in C-PCM water, in PySCF (1 atoms): 11 s on 4 vCPUs (AMD EPYC).", "def2-TZVPD single points in PySCF, in three functionals in SMD water, 3 runs (37 atoms): 535 to 639 s each on 8 vCPUs (AMD EPYC, Intel Xeon)."]}